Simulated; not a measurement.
{"material": "amorphous SiO₂/largely crystalline HfO₂ with an oxide layer of 75% La and 25% Tl", "family": "dipole layers between amorphous silica and largely crystalline hafnia", "design": {"dopant": "Tl", "codopant": "La", "share": 75}, "added_cations_1e14_per_cm2": {"La": 5.44, "Tl": 1.81}, "method": "Learned potentials made this structure. NEP89 quenched the two films, and PET-MAD relaxed them, and then, with every mass set to 25 u, melted the middle of the stack at 5000 K, held it at 3200 K for 4.5 ps, cooled it to 1400 K in 9 ps and then to 100 K, and relaxed it. r²SCAN at 500 eV (PAW, Γ point, dipole correction) then relaxed it for up to 12 steps, towards 0.12 eV/Å. Atoms tagged 0 stayed where the potentials put them, and those tagged 2 moved as one body. The undoped stacks' and crystalline oxides' values were calculated beforehand in the DFT code, with the same PAW files. A threshold shift is the vacuum step of a blank, which is the same stack with a layer of HfO₂, less this stack's.", "check_against_measurements": "This method missed its check: for six elements, differences between mean shifts were 0.32 V off, where 0.25 was allowed and predicting no change gives 0.44. That supports a large change's direction, and not its size. The other quantities are unchecked. No measured shift was compared for Tl.", "limits": "There is no silicon channel, gate metal or fixed charge, and the layer was put at the interface by hand. The potentials have no explicit long-range electrostatics. PET-MAD's energies favour large dipoles more than r²SCAN's do, so it probably exaggerates differences between layers. The slab's free faces can set its gap. The melt's height is fixed by an assumed volume for each oxide, which the added thickness mostly repeats.", "note": "This is one small glass. Its step scatters from glass to glass by 0.6 to 1.2 V, depending on the layer, so only the mean of many is a prediction. A state's shares are as the DFT code divides it among the atoms, and another division would give other shares.", "zero_of_the_shifts": "The blank only adds HfO₂ to HfO₂, which should shift nothing, yet its vacuum step lies 0.26 ± 0.05 V from that of the stack with no layer, for an unknown cause. So the zero of these shifts is unsure by about that much, and those from the blank were mostly more negative than the measured ones.", "threshold_shift_of_all_cells_V": {"mean": -0.825, "standard_error": 0.069, "cells": 127, "mean_from_the_stack_with_no_layer": -0.556}, "r2SCAN": {"vacuum_step_hafnia_less_silica_eV": -1.106, "slab_gap_eV": 4.095, "highest_filled_state_shares": {"O": 0.72, "Si": 0.02, "Hf": 0.0, "La": 0.02, "Tl": 0.23}, "lowest_empty_state_shares": {"O": 0.48, "Si": 0.01, "Hf": 0.11, "La": 0.37, "Tl": 0.04}, "threshold_shift_V": -0.596, "largest_force_left_eV_per_angstrom": 0.105, "dopants": {"La": {"effective_coordination_number": 4.74, "oxygen_bond_angstrom": 2.375, "share_of_its_oxygens_on_Si": 0.4, "share_of_its_oxygens_on_Hf": 0.55}, "Tl": {"effective_coordination_number": 4.88, "oxygen_bond_angstrom": 2.654, "share_of_its_oxygens_on_Si": 0.75, "share_of_its_oxygens_on_Hf": 0.25}}, "Si_O_Si_bridges": 45, "oxygens_on_one_Si": 7, "O_O_bonds": 0}, "structure_from_the_learned_potentials": {"cell_angstrom": [10.5, 10.5, 29.0], "elements": "O O O O O Si Si Si Si O Si Si O O O O O O O O Si Si O O Si Si O O O O Si O O Si Si O O Si O O Si Si Si Si O Si O O O O O O Si Si O O O Si O O O O O Si O O O O O Si O O Hf O Hf Hf Hf Hf O O O O O O O O O O O Hf O O O O O O O O O O O O O O Hf Hf Hf O O O O O Hf Hf Hf O O O O O Hf Hf Hf Hf Hf Hf O Hf O Hf Hf O O O O O Hf Hf O O Hf O O O La O La O O Tl Tl La O O O La La O O O La O", "tags": "011010011110010011100101011000111100001111111011100001110000000000111001221111211121211221222121121212211212212121211212122122221122111121222112111111111111111111", "positions_angstrom": [[1.5, 6.109, 8.563], [9.22, 2.838, 14.103], [0.513, 9.648, 11.569], [9.453, 1.032, 5.236], [2.857, 4.088, 10.469], [4.208, 8.184, 6.241], [9.647, 2.476, 6.031], [9.034, 5.21, 10.876], [10.201, 8.044, 11.7], [3.928, 9.763, 10.967], [6.808, 4.22, 9.374], [3.072, 6.487, 8.43], [7.533, 4.379, 7.932], [9.34, 3.809, 11.678], [8.498, 3.562, 5.618], [2.8, 2.696, 7.555], [2.389, 1.603, 9.92], [9.477, 1.162, 12.23], [5.255, 9.468, 13.301], [9.347, 2.106, 7.594], [7.524, 4.675, 6.346], [8.743, 2.584, 12.585], [7.769, 8.031, 7.675], [0.42, 6.726, 15.962], [6.704, 9.218, 7.705], [0.064, 6.665, 8.897], [9.324, 6.416, 11.89], [3.265, 4.152, 5.471], [8.193, 6.123, 5.962], [9.105, 8.671, 5.435], [2.945, 2.59, 11.114], [4.588, 2.376, 11.391], [9.261, 0.475, 9.738], [6.156, 2.014, 11.165], [9.963, 10.041, 5.748], [0.976, 9.902, 5.228], [5.645, 8.907, 6.52], [2.952, 1.328, 8.42], [6.204, 0.452, 10.78], [2.089, 2.503, 12.45], [4.084, 5.129, 10.505], [3.8, 9.429, 12.605], [9.634, 10.392, 11.203], [3.795, 6.354, 13.169], [9.784, 5.345, 9.454], [2.338, 2.895, 5.999], [7.116, 2.364, 12.457], [3.658, 6.578, 9.92], [5.266, 4.551, 9.581], [3.351, 7.867, 7.594], [0.69, 3.065, 5.866], [9.98, 10.101, 7.37], [4.397, 5.188, 6.109], [5.024, 10.267, 9.88], [5.826, 9.087, 9.091], [4.489, 5.429, 12.016], [5.934, 4.643, 5.906], [2.359, 10.478, 5.843], [3.961, 5.355, 7.677], [3.424, 9.337, 5.421], [2.252, 0.192, 7.475], [2.692, 1.472, 5.249], [4.458, 0.77, 8.684], [8.807, 7.499, 6.568], [10.143, 7.243, 7.431], [4.354, 6.725, 5.494], [0.109, 7.705, 10.115], [7.475, 5.202, 10.472], [6.932, 2.697, 9.899], [9.003, 0.622, 8.151], [7.481, 0.161, 7.722], [0.356, 7.643, 13.153], [4.244, 5.164, 23.343], [5.394, 3.414, 23.768], [8.514, 8.684, 19.59], [6.008, 3.45, 18.313], [0.436, 6.932, 18.048], [0.488, 10.388, 18.006], [0.144, 3.423, 23.772], [4.252, 10.398, 19.886], [4.538, 4.848, 18.47], [2.154, 3.442, 20.057], [2.952, 3.421, 23.719], [1.744, 10.385, 20.02], [5.714, 5.165, 21.954], [9.749, 8.664, 17.866], [9.624, 6.917, 19.688], [5.713, 8.666, 21.951], [0.14, 10.422, 23.767], [5.786, 10.449, 18.513], [8.198, 10.421, 23.717], [8.24, 8.67, 21.76], [5.715, 1.668, 21.949], [6.076, 0.117, 16.458], [2.949, 10.418, 23.714], [9.622, 10.498, 19.593], [1.734, 6.952, 19.992], [2.993, 1.673, 21.759], [0.556, 0.051, 15.929], [2.991, 8.672, 21.755], [7.162, 1.645, 18.216], [5.391, 10.417, 23.764], [5.388, 6.915, 23.767], [1.893, 5.26, 17.951], [5.826, 6.978, 18.608], [1.579, 10.423, 22.241], [2.98, 1.548, 19.643], [8.242, 5.169, 21.762], [0.14, 6.919, 23.768], [7.034, 8.657, 18.252], [8.197, 6.923, 23.717], [9.741, 3.379, 19.713], [6.832, 3.417, 22.242], [8.577, 1.724, 19.644], [1.582, 3.423, 22.243], [4.254, 6.969, 19.882], [7.152, 6.928, 20.175], [8.244, 1.672, 21.761], [7.105, 10.428, 20.122], [8.201, 3.42, 23.719], [2.974, 5.316, 19.666], [4.241, 8.666, 23.34], [9.492, 8.67, 23.345], [8.609, 5.145, 19.639], [6.828, 6.917, 22.243], [9.495, 5.169, 23.346], [2.947, 6.922, 23.71], [4.247, 1.667, 23.343], [1.763, 8.728, 17.98], [0.496, 3.405, 17.785], [6.83, 10.418, 22.242], [0.463, 8.672, 21.955], [1.709, 1.656, 18.071], [7.107, 3.417, 20.099], [6.381, 3.393, 16.344], [4.976, 6.411, 14.246], [9.495, 1.672, 23.346], [3.11, 8.702, 19.555], [0.465, 1.676, 21.956], [2.992, 5.167, 21.757], [1.577, 6.921, 22.239], [4.612, 1.979, 18.539], [4.59, 8.737, 18.075], [0.463, 5.171, 21.953], [3.638, 5.463, 16.075], [7.165, 5.249, 18.261], [5.265, 8.601, 15.509], [2.501, 5.599, 13.842], [8.767, 9.019, 11.601], [7.574, 5.502, 15.782], [6.554, 7.77, 11.662], [1.104, 1.648, 14.266], [3.23, 7.634, 15.87], [5.664, 6.585, 16.661], [3.296, 7.835, 12.681], [1.476, 8.617, 14.937], [7.717, 1.599, 15.962], [0.948, 3.513, 15.81], [9.638, 1.83, 17.594], [9.818, 5.117, 17.879], [0.168, 5.398, 14.165], [2.733, 10.25, 13.534]]}, "structure_after_r2SCAN": {"cell_angstrom": [10.5, 10.5, 29.0], "elements": "O O O O O Si Si Si Si O Si Si O O O O O O O O Si Si O O Si Si O O O O Si O O Si Si O O Si O O Si Si Si Si O Si O O O O O O Si Si O O O Si O O O O O Si O O O O O Si O O Hf O Hf Hf Hf Hf O O O O O O O O O O O Hf O O O O O O O O O O O O O O Hf Hf Hf O O O O O Hf Hf Hf O O O O O Hf Hf Hf Hf Hf Hf O Hf O Hf Hf O O O O O Hf Hf O O Hf O O O La O La O O Tl Tl La O O O La La O O O La O", "tags": "011010011110010011100101011000111100001111111011100001110000000000111001221111211121211221222121121212211212212121211212122122221122111121222112111111111111111111", "positions_angstrom": [[1.5, 6.109, 8.563], [9.423, 2.942, 14.048], [0.613, 9.668, 11.493], [9.453, 1.032, 5.236], [2.939, 4.131, 10.492], [4.208, 8.184, 6.241], [9.647, 2.476, 6.031], [9.09, 5.232, 10.876], [10.292, 8.081, 11.661], [3.965, 9.864, 10.947], [6.851, 4.251, 9.39], [3.072, 6.487, 8.43], [7.533, 4.379, 7.932], [9.433, 3.813, 11.596], [8.498, 3.562, 5.618], [2.8, 2.696, 7.555], [2.434, 1.65, 9.928], [9.554, 1.179, 12.203], [5.458, 9.569, 13.16], [9.347, 2.106, 7.594], [7.524, 4.675, 6.346], [8.892, 2.615, 12.55], [7.769, 8.031, 7.675], [0.591, 7.002, 15.916], [6.704, 9.218, 7.705], [0.073, 6.677, 8.884], [9.409, 6.441, 11.879], [3.265, 4.152, 5.471], [8.193, 6.123, 5.962], [9.105, 8.671, 5.435], [3.033, 2.624, 11.11], [4.678, 2.404, 11.404], [9.286, 0.468, 9.73], [6.252, 2.04, 11.179], [9.963, 10.041, 5.748], [0.976, 9.902, 5.228], [5.645, 8.907, 6.52], [2.952, 1.328, 8.42], [6.284, 0.489, 10.741], [2.191, 2.568, 12.455], [4.154, 5.182, 10.505], [3.962, 9.539, 12.57], [9.724, 10.418, 11.194], [3.967, 6.488, 13.129], [9.794, 5.366, 9.434], [2.338, 2.895, 5.999], [7.245, 2.401, 12.455], [3.669, 6.605, 9.91], [5.316, 4.607, 9.562], [3.351, 7.867, 7.594], [0.69, 3.065, 5.866], [9.98, 10.101, 7.37], [4.397, 5.188, 6.109], [5.079, 10.314, 9.868], [5.841, 9.1, 9.093], [4.616, 5.52, 11.99], [5.934, 4.643, 5.906], [2.359, 10.478, 5.843], [3.961, 5.355, 7.677], [3.424, 9.337, 5.421], [2.252, 0.192, 7.475], [2.692, 1.472, 5.249], [4.458, 0.77, 8.684], [8.807, 7.499, 6.568], [10.143, 7.243, 7.431], [4.354, 6.725, 5.494], [0.118, 7.741, 10.069], [7.522, 5.225, 10.497], [6.99, 2.73, 9.9], [9.003, 0.622, 8.151], [7.481, 0.161, 7.722], [0.507, 7.681, 13.08], [4.545, 5.508, 23.226], [5.695, 3.756, 23.651], [8.791, 9.024, 19.486], [6.321, 3.787, 18.168], [0.691, 7.271, 17.978], [0.759, 10.711, 17.955], [0.445, 3.766, 23.655], [4.547, 10.723, 19.778], [4.797, 5.104, 18.367], [2.361, 3.772, 19.852], [3.253, 3.764, 23.602], [2.045, 10.731, 19.911], [6.016, 5.508, 21.837], [10.016, 9.007, 17.786], [9.901, 7.261, 19.604], [6.015, 9.009, 21.834], [0.442, 10.765, 23.65], [6.07, 10.794, 18.393], [8.5, 10.764, 23.6], [8.542, 9.013, 21.643], [6.016, 2.011, 21.832], [6.336, 0.424, 16.327], [3.25, 10.761, 23.597], [9.916, 10.815, 19.544], [2.037, 7.295, 19.916], [3.294, 2.016, 21.642], [0.719, 0.304, 15.868], [3.293, 9.015, 21.638], [7.462, 1.969, 18.106], [5.692, 10.76, 23.647], [5.69, 7.258, 23.65], [2.185, 5.652, 17.88], [6.137, 7.327, 18.471], [1.881, 10.766, 22.124], [3.3, 1.868, 19.513], [8.544, 5.512, 21.645], [0.441, 7.262, 23.651], [7.319, 8.997, 18.131], [8.498, 7.266, 23.6], [10.039, 3.71, 19.688], [7.134, 3.76, 22.125], [8.875, 2.049, 19.543], [1.884, 3.766, 22.126], [4.558, 7.3, 19.733], [7.439, 7.262, 20.058], [8.545, 2.015, 21.644], [7.391, 10.768, 20.006], [8.502, 3.764, 23.602], [3.286, 5.668, 19.567], [4.543, 9.009, 23.223], [9.793, 9.013, 23.228], [8.868, 5.487, 19.525], [7.13, 7.26, 22.126], [9.796, 5.512, 23.229], [3.249, 7.265, 23.593], [4.548, 2.01, 23.226], [2.027, 9.043, 17.899], [0.856, 3.743, 17.921], [7.132, 10.761, 22.125], [0.765, 9.015, 21.838], [2.076, 1.926, 17.907], [7.405, 3.755, 19.973], [6.671, 3.697, 16.203], [5.183, 6.594, 14.169], [9.797, 2.015, 23.229], [3.397, 9.034, 19.434], [0.766, 2.019, 21.838], [3.294, 5.51, 21.64], [1.879, 7.264, 22.122], [4.936, 2.29, 18.432], [4.86, 9.084, 17.95], [0.764, 5.514, 21.836], [3.802, 5.751, 16.036], [7.435, 5.595, 18.125], [5.394, 8.924, 15.417], [2.7, 5.73, 13.84], [8.867, 9.054, 11.648], [7.571, 5.806, 15.389], [6.669, 7.814, 11.575], [1.501, 1.979, 14.496], [3.379, 7.922, 15.743], [5.879, 6.906, 16.543], [3.436, 7.956, 12.642], [1.572, 8.846, 14.796], [8.037, 1.868, 15.876], [1.261, 3.871, 15.876], [9.99, 2.151, 17.616], [10.136, 5.415, 17.868], [0.333, 5.558, 14.199], [2.993, 10.396, 13.567]]}, "run_times": ["melt and quench of 2 cells with the learned potential PET-MAD, 64 runs (162 atoms): 4,202 to 8,250 s each on 4 vCPUs (AMD EPYC).", "r²SCAN relaxation, 127 runs (162 atoms): 141 to 1,299 s each on 16 vCPUs (AMD EPYC, Intel Xeon).", "HSE06 single point, 4 runs (162 atoms): 503 to 770 s each on 16 vCPUs (AMD EPYC, Intel Xeon)."]}